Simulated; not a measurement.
{"formula": "Zn4SeS3", "space_group": "P-43m", "property": "a dopant's or impurity's charge states, levels and formation energy", "of": {"defect": "Gd on Zn's site"}, "series": ["Guests on Zn's site in Zn4SeS3 (P-43m)", "Gd on Zn's site in different crystals"], "results": {"r²SCAN": {"method": {"name": "r²SCAN supercell at one k-point, searched from several starting structures in PBEsol, corrected for its size, and set against HSE06's band edges, with the energies of the states that are stable or nearly so from a larger supercell of 96 atoms, with the 4f electrons of Gd held in the core, as many as Gd³⁺ has", "program": "VASP 6.6.1 for the supercells and the alignment of the band edges, and our DFT code for the host's permittivities, gap in HSE06 and competing phases, with our own scripts for the search, the relaxations and the size correction", "known_error": "As it's run here, 16 levels of single donors were 0.12 eV from measured ones on average, or 39% of their mean depth. It gave no value for 4 more, which may be the harder ones. The tests of the method as it's run here weren't blind: the calculation, and our rules for which values count, were refined after results on those cases had been seen, though nothing was fitted to them. With earlier builds and no larger supercell, a blind test missed our pass mark on 20 donors, whose depths were 0.15 eV from measured ones on average (75% of the mean depth). Any level at which the 4f shell of Gd gains or loses an electron is missing, and so is any charge that needs one. Formation energies were checked only for 8 interstitial 3d metals in Si, and were 0.43 eV (16%) from measured ones on average, and mostly too low.", "formation_energies": "They are VASP's, all raised by 0.09 eV, which is our DFT code's difference from it on single points at a charge of +1, each with its own elements. That is because VASP's PAW files here are lighter."}, "values": {"host_band_gap_in_HSE06_eV": 3.03, "stable_charges": [1, -1], "further_charges_may_be_stable": true, "transition_levels": [{"charges": "+1/-1", "above_valence_band_eV": 2.98, "below_conduction_band_eV": 0.06}], "formation_energy_with_fermi_level_at_valence_band_top_eV": {"+1": -0.3, "-1": 5.66}, "formation_energy_with_fermi_level_in_mid_gap_eV": 1.22, "growth_for_these_energies": {"favours_the_defect": "most", "chemical_potentials_from_elements_at_0_K_eV": {"Gd": -3.0, "Zn": 0.0}, "in_equilibrium_with": ["the phases into which the crystal would decompose, in its place", "elemental Zn", "solid ZnS from the Materials Project", "solid Gd₂S₃ from the Materials Project"]}}, "bader_charges": {"method": "Bader's partition of r²SCAN's density in our DFT code, on VASP's structures and spins, in units of e. They are usually much smaller than formal charges.", "by_the_cell's_charge": {"+1": {"guest": 1.9, "atom_that_it_replaces": 0.93, "nearest_neighbours": [{"element": "Se", "count": 1, "mean_charge": -0.95, "in_the_perfect_crystal": -0.84}, {"element": "S", "count": 3, "mean_charge": -1.07, "in_the_perfect_crystal": -0.97}]}, "−1": {"guest": 1.78, "atom_that_it_replaces": 0.93, "nearest_neighbours": [{"element": "Zn", "count": 2, "mean_charge": 0.55, "in_the_perfect_crystal": 0.93}, {"element": "Se", "count": 1, "mean_charge": -0.99, "in_the_perfect_crystal": -0.84}, {"element": "S", "count": 3, "mean_charge": -1.09, "in_the_perfect_crystal": -0.97}]}}}, "second_code": {"method": "Our DFT code repeated the stable states in r²SCAN as single points on VASP's structures and spins, with its own PAW files and its own energies of the elements. It then searched each for a lower electronic state, with the spin free and the atoms held. The structures, the band edges, any change in a larger supercell and any hydrogen-like estimate are taken from the first calculation, so those aren't checked.", "levels_above_valence_band": {"(+1/−1)": {"VASP_eV": 2.98, "dft_eV": 2.98, "difference_as_percent_of_the_gap": 0.1}}, "formation_energy_from_the_elements_in_mid_gap": {"VASP_eV": -1.87, "dft_eV": -1.78, "difference_as_percent": 4.7}, "search_by_charge": {"+1": "It found no state more than 0.05 eV lower.", "−1": "It found no state more than 0.05 eV lower."}}, "g0w0": {"method": "Our DFT code ran G₀W₀ from r²SCAN, without spin–orbit coupling, on the host's own cell, with a k-mesh of 3×3×3, and on the defect's closed shells, with the supercell's 48 sites and one k-point. A closed shell's quasiparticle gives the level with the atoms held, and our own code corrects that for the cell's size, taking its charge as a point. VASP's energy of the relaxation that follows is added where an electron leaves, and subtracted where one arrives. A level that takes several electrons at once is the mean of its steps. These levels weren't converged in the cell's size or checked against measurements, and a d or f level can depend strongly on the functional from which G₀W₀ starts.", "host's_gap_eV": 3.4, "levels": {"(+1/−1)": {"r²SCAN's_level_as_percent_of_HSE06's_gap": 98, "G₀W₀'s_level_above_its_valence_band_eV": 3.3, "as_percent_of_its_gap": 97, "steps": [{"from_charge": 1, "to_charge": 0, "G₀W₀'s_level_with_the_atoms_held_eV": 4.11, "r²SCAN's_relaxation_energy_eV": 0.57, "change_in_a_larger_supercell_eV": -0.05}, {"from_charge": -1, "to_charge": 0, "G₀W₀'s_level_with_the_atoms_held_eV": 2.17, "r²SCAN's_relaxation_energy_eV": 0.86, "change_in_a_larger_supercell_eV": 0.07}]}}}}, "HSE06": {"method": {"name": "HSE06 supercell at one k-point, with the atoms relaxed from where r²SCAN left them after a search in PBEsol, and corrected for its size, with r²SCAN's changes of energy in a larger supercell of 96 atoms, with the 4f electrons of Gd held in the core, as many as Gd³⁺ has", "program": "Our DFT code, after the semilocal runs in VASP 6.6.1, with our own scripts for the search, the relaxations and the size correction", "known_error": "As it's run here, 19 levels of single donors were 0.10 eV from measured ones on average, or 32% of their mean depth. It gave no value for 1 more, which may be the harder ones. The tests of the method as it's run here weren't blind: the calculation, and our rules for which values count, were refined after results on those cases had been seen, though nothing was fitted to them. With an earlier build of VASP, no larger supercell and the atoms held, a blind test missed our pass mark on 20 donors, whose depths were 0.13 eV from measured ones on average (59% of the mean depth). Any level at which the 4f shell of Gd gains or loses an electron is missing, and so is any charge that needs one."}, "values": {"host_band_gap_eV": 3.03, "stable_charges": [1, 0], "transition_levels": [{"charges": "+1/0", "rests_on": "a hydrogen-like model with r²SCAN's band mass", "above_valence_band_eV": 3.0, "below_conduction_band_eV": 0.03, "kind": "shallow donor"}]}}, "DD-RSH-CAM": {"method": {"name": "DD-RSH-CAM supercell at one k-point, with the atoms relaxed from where r²SCAN left them after a search in PBEsol, and corrected for its size, with r²SCAN's changes of energy in a larger supercell of 96 atoms, with the 4f electrons of Gd held in the core, as many as Gd³⁺ has", "program": "Our DFT code, after the semilocal runs in VASP 6.6.1, with our own scripts for the search, the relaxations and the size correction", "known_error": "As it's run here, 20 levels of single donors were 0.15 eV from measured ones on average, or 50% of their mean depth, and mostly too deep. The tests of the method as it's run here weren't blind: the calculation, and our rules for which values count, were refined after results on those cases had been seen, though nothing was fitted to them. With an earlier build of VASP, no larger supercell and the atoms held, a blind test missed our pass mark on 17 donors, whose depths were 0.19 eV from measured ones on average (79% of the mean depth). Any level at which the 4f shell of Gd gains or loses an electron is missing, and so is any charge that needs one."}, "values": {"host_band_gap_eV": 3.71, "stable_charges": [1, -1], "further_charges_may_be_stable": true, "transition_levels": [{"charges": "+1/-1", "above_valence_band_eV": 3.51, "below_conduction_band_eV": 0.2}]}}}, "formation_energy_from_the_elements_in_mid_gap": {"about": "The guest comes from its element at 0 K, and any atom that it replaces returns to its own, so no compound limits their chemical potentials. The Fermi level is in the middle of HSE06's gap, and each method has its own lowest charge there. The elements have r²SCAN's structures and magnetic orders in each method, but for weak moments and moves worth under 0.05 eV, and any change that r²SCAN found in a larger supercell is added in each. Unless it's noted otherwise, the r²SCAN and rev-vdW-DF2 values are VASP's, shifted by our DFT code's difference from it on single points in r²SCAN. The HSE06 value comes from the same code and supercells as its levels, with no dispersion forces. The rev-vdW-DF2 value comes from single points in VASP on r²SCAN's structures and spins, at each charge within 0.5 eV of the lowest in r²SCAN. HSE06's and rev-vdW-DF2's formation energies haven't been checked against measurements. The 4f electrons of Gd are held in the core, in the metal too, which may move all these values alike by some tenths of an eV.", "r²SCAN": {"program": "VASP, shifted towards our DFT code", "charge": 1, "energy_eV": -1.78}, "HSE06": {"program": "our DFT code", "charge": 1, "energy_eV": -1.63, "by_charge_with_fermi_level_at_valence_band_top_eV": {"+1": -3.15}}, "rev-vdW-DF2": {"program": "VASP, shifted towards our DFT code", "charge": 1, "energy_eV": -1.43}, "agreement": {"on_the_sign": "they agree", "spread_eV": 0.35, "spread_as_percent_of_the_mean_size": 22}}, "explaining_quantities": {"about": "These are for the first supercell, and the charges that came out stable, except those whose energy is only an estimate. Each functional relaxes from the last one's structure, and stops once it's predicted to gain under 8 meV more (16 in r²SCAN, after its first step), so distances may be a few hundredths of an Å off its own minimum, or still the last one's. One k-point can split bonds that should be equal, by as much as 6% for a soft centre in a narrow gap, and so a splitting of that size doesn't show a real distortion. A guest's move off its site may be false too. Orbitals are Kohn–Sham ones at the supercell's one k-point, which misses the band edges, and count from that functional's own valence-band top with no correction for the cell's charge, so they aren't transition levels. The nearest atoms needn't all be bonded.", "host_band_edges_on_r²SCAN's_structure_with_the_mean_potentials_aligned": {"r²SCAN": {"valence_band_top_eV": 0.0, "conduction_band_bottom_eV": 2.4}, "HSE06": {"valence_band_top_eV": -0.42, "conduction_band_bottom_eV": 2.62}}, "host_static_permittivity_in_r²SCAN_principal_values": [8.8, 8.8, 8.8], "r²SCAN": {"moments_and_shares": "within VASP's atomic spheres", "nearest_atoms_of_the_replaced_atom_Å": {"S": [2.34, 2.34, 2.34], "Se": [2.42]}, "by_charge": {"+1": {"no_atom_moved_in_this_functional": true, "nearest_atoms_Å": {"S": [2.6, 2.6, 2.6], "Se": [2.7]}, "guest_off_its_site_Å": 0.09, "largest_move_of_a_host_atom_Å": 0.3, "the_cell's_moment_μB": 0, "highest_filled_orbital": {"eV": -0.53, "percent_on_the_guest": 1}, "lowest_empty_orbital": {"eV": 3.25, "percent_on_the_guest": 73}}, "-1": {"nearest_atoms_Å": {"S": [2.61, 2.63, 2.65], "Se": [2.83], "Zn": [2.96, 3.07]}, "guest_off_its_site_Å": 0.26, "largest_move_of_a_host_atom_Å": 0.88, "the_cell's_moment_μB": 0, "highest_filled_orbital": {"eV": 1.6, "percent_on_the_guest": 19}, "lowest_empty_orbital": {"eV": 3.4, "percent_on_the_guest": 57}}}}, "HSE06": {"moments_and_shares": "Hirshfeld's and Voronoi's, in our DFT code", "nearest_atoms_of_the_replaced_atom_Å": {"S": [2.34, 2.34, 2.34], "Se": [2.42]}, "by_charge": {"+1": {"nearest_atoms_Å": {"S": [2.6, 2.61, 2.61], "Se": [2.68]}, "guest_off_its_site_Å": 0.08, "largest_move_of_a_host_atom_Å": 0.29, "the_cell's_moment_μB": 0, "highest_filled_orbital": {"eV": -0.55, "percent_on_the_guest": 1}, "lowest_empty_orbital": {"eV": 3.96, "percent_on_the_guest": 49}}}}, "DD-RSH-CAM": {"moments_and_shares": "Hirshfeld's and Voronoi's, in our DFT code", "nearest_atoms_of_the_replaced_atom_Å": {"S": [2.34, 2.34, 2.34], "Se": [2.42]}, "by_charge": {"+1": {"nearest_atoms_Å": {"S": [2.6, 2.6, 2.6], "Se": [2.71]}, "guest_off_its_site_Å": 0.1, "largest_move_of_a_host_atom_Å": 0.29, "the_cell's_moment_μB": 0, "highest_filled_orbital": {"eV": -0.53, "percent_on_the_guest": 1}, "lowest_empty_orbital": {"eV": 4.58, "percent_on_the_guest": 44}}, "-1": {"nearest_atoms_Å": {"S": [2.6, 2.63, 2.63], "Se": [2.81], "Zn": [3.01, 3.08]}, "guest_off_its_site_Å": 0.27, "largest_move_of_a_host_atom_Å": 0.76, "the_cell's_moment_μB": 0, "highest_filled_orbital": {"eV": 2.14, "percent_on_the_guest": 12}, "lowest_empty_orbital": {"eV": 4.71}}}}}, "structure": {"host": {"relaxed_in": "r²SCAN", "relaxed_by": "our DFT code", "cell": {"a": 5.459}, "sites": [["Zn", "4e", 0.2564, 0.2564, 0.2564], ["Se", "1a", 0, 0, 0], ["S", "3c", 0, 0.5, 0.5]], "starting_structure": "an ordered model of a disordered alloy, made by putting other elements into a structure from the Materials Project or the Crystallography Open Database and relaxing it with the learned potential PET-OMat"}, "defect_in_r²SCAN": {"supercell_vectors_Å": [[-5.459, -5.459, 5.459], [-5.459, 5.459, 5.459], [-5.459, 0.0, -10.918]], "the_16_nearest_atoms_from_the_guest_by_charge_Å": {"+1": [["S", 1.43, -1.63, 1.45], ["S", 1.41, 1.46, -1.63], ["S", -1.63, 1.44, 1.42], ["Se", -1.58, -1.54, -1.56], ["Zn", 2.66, 2.69, -0.03], ["Zn", 2.67, -0.03, 2.69], ["Zn", -0.05, 2.68, 2.68], ["Zn", 2.66, -0.06, -2.92], ["Zn", 2.67, -2.93, -0.06], ["Zn", -2.95, -0.07, 2.66], ["Zn", -0.11, 2.69, -2.94], ["Zn", -0.08, -2.94, 2.69], ["Zn", -2.95, 2.69, -0.08], ["Zn", -0.05, -2.89, -2.9], ["Zn", -2.92, -2.89, -0.03], ["Zn", -2.93, -0.01, -2.91]], "-1": [["S", 1.3, -1.85, 1.3], ["S", 1.35, 1.42, -1.75], ["S", -1.9, 1.37, 1.25], ["Se", -1.74, -1.57, -1.57], ["Zn", 0.32, 2.05, 2.11], ["Zn", 2.06, 0.27, 2.27], ["Zn", 2.53, 2.64, -0.07], ["Zn", 2.56, -0.2, -2.95], ["Zn", -0.23, 2.64, -2.95], ["Zn", 2.61, -3.0, -0.23], ["Zn", -0.21, -3.0, 2.62], ["Zn", -3.07, -0.1, 2.56], ["Zn", -3.16, 2.65, -0.17], ["Zn", -0.23, -2.9, -2.94], ["Zn", -3.07, -2.93, -0.07], ["Zn", -3.09, -0.06, -2.92]]}}}, "notes": {"on all the methods": ["Charges from +1 to −3 were calculated, in a supercell of 48 atoms whose images lie 9.5 Å apart. There, at one mean-value k-point, away from Γ, VASP relaxed 48 defect structures with PBEsol, and then, with r²SCAN, the best at each charge that the defect held. A relaxation stops, often at its first step in the second functional, once it is predicted to gain under 4 meV more in the first or 8 meV in the second (16 after its first step), and that gain is counted. One that runs out of steps may have up to 50 meV left. The size correction (after Kumagai and Oba) uses a static permittivity of 8.8. Of the structures in PBEsol, 20 began from random distortions, at charges of +1, 0 and −1. Where PBEsol left other forms near the best there, the lowest few were relaxed in r²SCAN too. Last, eight in PBEsol began from the best structure of a nearby charge. That stage found no clearly lower state that is counted.", "The 4f electrons of Gd are held in the core, so any band edge, level or trapping that they would bring is left out.", "Only the nearest neighbours are listed, so longer bonds may be left out.", "Every value leaves out spin–orbit coupling, which in r²SCAN narrows the host's gap by 0.05 eV (2%).", "The host was relaxed with its symmetry kept. On a coarser k-mesh that both codes took, VASP's gap with the supercell's PAW files differs from our DFT code's in HSE06 by −0.020 eV (−0.7%), and in DD-RSH-CAM by −0.018 eV (−0.5%).", "DD-RSH-CAM's share of exact exchange comes from the electronic permittivity in r²SCAN, and wasn't made self-consistent. Fitted to the screening in the random-phase approximation on r²SCAN's bands, its inverse range is 1.28 Å⁻¹.", "The search can still miss a lower structure. In 91 settled defects of a random sample, twelve further random starting structures at each charge that they held lowered the least energy at some Fermi level by over 0.1 eV in 11, in r²SCAN's first supercell. The median of those falls was 0.4 eV (17% of the gap), and the largest 1.9 eV. Counting unstable charges too, 27 of 424 states fell by over 0.1 eV. This record's values include no such further random structures.", "To scale any error here, 0.1 eV is 3.3% of this crystal's gap in HSE06. The tests and other runs of ours that the methods' notes cite mostly used earlier builds of the programs."], "on r²SCAN": ["Aligned by the mean electrostatic potential, HSE06's valence-band top lies 0.42 eV below r²SCAN's, and its conduction-band bottom 0.22 eV above r²SCAN's, whose gap is 2.40 eV with the supercell's settings. Unless it is said below, a deep level stays put while those edges move, so its depth changes by that edge's shift.", "With r²SCAN, VASP also relaxed the states that are stable or nearly so in a larger supercell, of 96 atoms whose images lie 13.4 Å apart, and corrected them likewise. That changed their energies by −0.02 eV at +1, −0.07 eV at 0 and 0.00 eV at −1. The results include those changes, while the structures are the first cell's. Any other charge takes the change of the nearest one that was repeated. Counting from the valence-band top, the first cell alone gave (+1/−1) at 2.97 eV.", "The level (+1/−1) takes more than one electron at once, but there the charge 0 lies 0.02 eV higher by a hydrogen-like estimate, so near that a negative U isn't shown.", "At a charge of +1, it has 3 S at 2.60 Å and 1 Se at 2.70 Å, where Zn had 3 S at 2.34 Å and 1 Se at 2.42 Å. At a charge of −1, it has 3 S at 2.61 to 2.65 Å, 1 Se at 2.83 Å and 2 Zn at 2.96 to 3.07 Å, where Zn had 3 S at 2.34 Å and 1 Se at 2.42 Å, and lies 0.3 Å off the site, and one Zn atom has moved 0.9 Å towards the defect's site.", "These energies put the crystal 8 meV per atom above its competing phases of other formulas, which is within the functional's error, so it is taken as level with them, which narrows the chemical potentials' range or fixes them.", "With the Fermi level at the valence-band top, the formation energy is 9.73 eV at a charge of −2 and 13.08 eV at −3. By these runs those charges are never stable, and in a larger cell the defect may not keep them.", "With the Fermi level less than 0.30 eV above the valence-band top its energy is below zero, so it would form until it had pushed the Fermi level back.", "The level (+1/−1) lies so near the conduction-band bottom that the charge −1 may not be stable. HSE06 often makes so wide a gap too narrow, by a few tenths of an eV or, in the widest, by over 2 eV, so levels may lie further from one edge or both than is given, and one just inside the true gap may be missed. The edges' error also passes into the formation energies of charged states, and of those with a shallow or localised carrier.", "The chemical potentials rest on energies at 0 K in r²SCAN, by our DFT code, of the elements, the host and any competing phases, each relaxed within its symmetry and searched for lower magnetic states in small cells. Those phases were picked from lists of known and predicted crystals by earlier calculations and learned potentials' estimates, so one may have been missed. Unmeasured cells that seem to be only the host with a little of the guest weren't counted.", "In our DFT code's runs too the 4f electrons of Gd were held in the core, which can put a potential that is counted from the metal some tenths of an eV off.", "This Gd has its usual valence at a charge of +1, so at −1 the last electrons may be trapped on the host's atoms beside it."], "on HSE06": ["Our DFT code then relaxed the perfect cell and five of the defect's structures in HSE06, on the same lattice. The perfect cell's atoms hardly moved. The valence-band top and the gap of 3.03 eV are HSE06's by our DFT code for the crystal's own cell, whose atoms were relaxed likewise, but on a k-mesh and with its symmetry kept. That hardly changed the gap.", "At each structure's end our DFT code searched for a lower electronic state, with the net spin free. The atoms were held in that search, so it can miss a state that is lower only once they have moved. For the states that count it found none more than 0.03 eV lower.", "With r²SCAN, VASP also relaxed the states that are stable or nearly so in a larger supercell, of 96 atoms whose images lie 13.4 Å apart, and corrected them likewise. That changed their energies by −0.02 eV at +1, −0.07 eV at 0 and 0.00 eV at −1. HSE06 wasn't run in that cell, and its energies at those charges are given the same changes. Any other charge takes the change of the nearest one that was repeated.", "As the Fermi level rises through the gap, the defect's charge goes from +1 to 0. (+1/0) is shallow: no deeper state of its electron was found, and a hydrogen-like model with a calculated band mass of 0.19 free-electron masses binds it by roughly 0.034 eV. No negative state was found to be stable in the gap (though the crossing (+1/−1) lies only 0.02 eV inside the conduction band).", "Counting from the valence-band top, the study from r²SCAN's energies, in the same gap, has (+1/−1) at 2.98 eV.", "At a charge of +1, it has 3 S at 2.61 Å and 1 Se at 2.68 Å, where Zn had 3 S at 2.34 Å and 1 Se at 2.42 Å.", "At a charge of −1 it can rearrange, but the best such structure that was found misses being stable by 0.06 eV where it comes nearest: it has 3 S at 2.60 to 2.64 Å, 1 Se at 2.83 Å and 2 Zn at 2.97 to 3.07 Å, where Zn had 3 S at 2.34 Å and 1 Se at 2.42 Å, and lies 0.3 Å off the site, and one Zn atom has moved 0.8 Å towards the defect's site.", "The defect's own relaxation in HSE06 gained 0.00 eV at +1, 0.01 eV at 0, 0.02 eV at −1, 0.02 eV at −2 and 0.02 eV at −3.", "A shallow level's depth isn't the hybrid's own, since the model takes the mass and permittivity that the study in r²SCAN used. HSE06 often makes so wide a gap too narrow, by a few tenths of an eV or, in the widest, by over 2 eV, so levels may lie further from one edge or both than is given, and one just inside the true gap may be missed."], "on DD-RSH-CAM": ["Our DFT code then relaxed the perfect cell and five of the defect's structures in DD-RSH-CAM, on the same lattice. The perfect cell's atoms hardly moved. The valence-band top and the gap of 3.71 eV are DD-RSH-CAM's by our DFT code for the crystal's own cell, whose atoms were relaxed likewise, but on a k-mesh and with its symmetry kept. That widened the gap by 0.01 eV. DD-RSH-CAM's share of exact exchange falls from 100% at short range to 18% at long range, which is the inverse of the crystal's electronic permittivity, and is half way between at 0.4 Å.", "At each structure's end our DFT code searched for a lower electronic state, with the net spin free. The atoms were held in that search, so it can miss a state that is lower only once they have moved. For the states that count it found none more than 0.03 eV lower.", "With r²SCAN, VASP also relaxed the states that are stable or nearly so in a larger supercell, of 96 atoms whose images lie 13.4 Å apart, and corrected them likewise. That changed their energies by −0.02 eV at +1, −0.07 eV at 0 and 0.00 eV at −1. DD-RSH-CAM wasn't run in that cell, and its energies at those charges are given the same changes. Any other charge takes the change of the nearest one that was repeated.", "As the Fermi level rises through the gap, the defect's charge goes from +1 to −1. (+1/−1) lies 3.51 eV above the valence-band top and 0.20 eV below the conduction-band bottom. It takes more than one electron at once, but there the charge 0 lies 0.01 eV higher, so near that a negative U isn't shown.", "Counting from the valence-band top, the study from r²SCAN's energies, in HSE06's gap of 3.0 eV, has (+1/−1) at 2.98 eV. That puts (+1/−1) 0.06 eV below HSE06's conduction-band bottom.", "At a charge of +1, it has 3 S at 2.60 Å and 1 Se at 2.71 Å, where Zn had 3 S at 2.34 Å and 1 Se at 2.42 Å. At a charge of −1, it has 3 S at 2.60 to 2.63 Å, 1 Se at 2.81 Å and 2 Zn at 3.01 to 3.08 Å, where Zn had 3 S at 2.34 Å and 1 Se at 2.42 Å, and lies 0.3 Å off the site, and one Zn atom has moved 0.8 Å towards the defect's site.", "The defect's own relaxation in DD-RSH-CAM gained 0.01 eV at +1, 0.01 eV at 0, 0.06 eV at −1, 0.06 eV at −2 and 0.10 eV at −3.", "The following capture's numbers are only for information, and aren't settled, since one of its two states isn't counted as stable. At a charge of −1 the defect can capture a hole from the valence-band top, which frees 3.50 eV. The atoms then move, by 6.4 amu^½ Å in mass-weighted distance, and give 0.90 eV to phonons, so the emission peaks at 2.60 eV. Of that relaxation, 0.09 eV is the correction for the cell's size, mostly for the ions' polarisation beyond it. The motion and its forces are only those within the cell. By the forces that set off that motion, the phonons' mean energy is 26 meV, and so the Huang–Rhys factor is 35. That makes the band 0.36 eV wide at half its height in the cold, and 0.53 eV at 300 K. The two states' parabolas cross 1.9 eV up, which is the classical barrier to capture without light. Any error in DD-RSH-CAM's gap passes into these energies. This capture is at the level (0/−1), 3.50 eV above the valence-band top and 0.21 eV below the conduction-band bottom. That isn't among the levels above, since the state at a charge of 0 misses being stable by 0.01 eV where it comes nearest. In that state, with one unpaired electron and 42% of the atoms' spin on one Gd and one Zn, it has 3 S at 2.61 Å and 1 Se at 2.82 Å, where Zn had 3 S at 2.34 Å and 1 Se at 2.42 Å, and lies 0.4 Å off the site.", "This Gd has its usual valence at a charge of +1, so at −1 the last electrons may be trapped on the host's atoms beside it."]}, "run_times": ["HSE06 single point, with a search for lower states, in our DFT code (48 atoms): 137 s on 8 vCPUs (AMD EPYC).", "HSE06 relaxation, with a search for lower states, in our DFT code, 6 runs (48 atoms): 163 to 949 s each on 8 vCPUs (AMD EPYC, Intel Xeon).", "HSE06 band edges of the host in our DFT code, 2 runs (8 atoms): 12 to 21 s each on 16 vCPUs (AMD EPYC).", "HSE06 relaxation of the host's own cell in our DFT code (8 atoms): 12 s on 8 vCPUs (AMD EPYC).", "DD-RSH-CAM single point, with a search for lower states, in our DFT code, 2 runs (48 atoms): 272 to 538 s each on 8 vCPUs (AMD EPYC, Intel Xeon).", "DD-RSH-CAM relaxation, with a search for lower states, in our DFT code, 6 runs (48 atoms): 260 to 1,032 s each on 8 vCPUs (AMD EPYC, Intel Xeon).", "DD-RSH-CAM band edges of the host in our DFT code, 2 runs (8 atoms): 18 to 28 s each on 16 vCPUs (AMD EPYC).", "DD-RSH-CAM relaxation of the host's own cell in our DFT code (8 atoms): 11 s on 8 vCPUs (AMD EPYC).", "HSE06 single point of a reference in our DFT code, 2 runs (2 atoms): 19 to 30 s each on 8 vCPUs (AMD EPYC).", "r²SCAN single point, with a search for lower states, in our DFT code, 3 runs (48 atoms): 31 to 87 s each on 8 vCPUs (AMD EPYC, Intel Xeon).", "r²SCAN single point of a reference in our DFT code, 2 runs (2 atoms): 4 to 8 s each on 8 vCPUs (AMD EPYC).", "G₀W₀ of the host in our DFT code (8 atoms): 8 s on 16 vCPUs (AMD EPYC).", "G₀W₀ of a doped supercell in our DFT code, 2 runs (48 atoms): 110 to 124 s each on 16 vCPUs (AMD EPYC)."]}